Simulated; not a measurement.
{"material": "monolayer MoSe₂ on NbS₂", "family": "contacts to monolayer semiconductors", "design": {"channel": "MoSe2", "contact": "NbS2", "face": null}, "system": "monolayer MoSe₂ on NbS₂", "channel": "MoSe₂", "contact": "NbS₂", "contact_structure": "2H", "contact_face": "(0001)", "method": "One unstrained sheet on a slab of the contact, relaxed in r²SCAN+rVV10 by our DFT code, with 0.1 eV of Gaussian smearing, from a structure that the learned potential PET-MAD had chosen and relaxed. The free sheet's HSE06 band edges, with spin–orbit shifts from r²SCAN in VASP, are placed by the electrostatic potential at the sheet's innermost atoms. The values are the cells' weighted mean.", "check_against_measurements": {"summary": "Against published spectra of 18 monolayers on clean conductors (such as those of Bruix et al.), hole barriers were 0.20 eV off (root mean square, and 0.64 at worst), and the change from one channel to another 0.13 eV off, while three monolayer transistors' electron barriers (Xing et al. and Liu et al.) were 0.16 to 0.63 eV under the calculated ones. The change from one contact to another is much less sure: in those spectra it was 0.23 eV off, no better than predicting no change (0.20), and in devices, mostly of thicker flakes that were calculated as one sheet, it was 0.34 eV off against 0.42, a gain that rests on one laboratory's series, with only 5 of 14 large calculated changes measured at half their size or more. One more measured contact gave no result, as its relaxation didn't settle. A later comparison, with one spectrum each of MoSSe, WSSe, PtTe₂, phosphorene, arsenene and PbI₂ (such as that of Sakano et al.), was worse: their hole barriers were 0.38 eV off (0.73 for phosphorene), and a change of channel 0.41 eV, against 0.73 for predicting none. Beyond those, only the dichalcogenides of Mo and W, PtSe₂, InSe and GaSe were compared. The other properties, the metallic compounds and most of the other contacts weren't.", "properties": {"electron barrier": {"bar": "missed, with an error of 0.23 eV in a change of contact in spectra, against 0.20 for predicting no change, though it met the bar in devices and, over all the spectra, for a change of channel", "least_change_taken_as_resolved": "0.45 eV"}, "hole barrier": {"bar": "missed, with an error of 0.23 eV in a change of contact in spectra, against 0.20 for predicting no change, though it met the bar in devices and, over all the spectra, for a change of channel", "least_change_taken_as_resolved": "0.45 eV"}}, "failed": {"a barrier's change between two contacts, against spectra": "an error in a change of 0.23 eV, against a bar of 0.40 and 0.20 for predicting no change, though it beat that against devices"}}, "limits": "This is an ideal, clean and static contact to an undoped sheet, unlike a metal that is evaporated straight onto one. The free sheet's edges are moved rigidly, which leaves out the contact's screening of the gap and the mixing of their states. Barriers read from transistors can be far lower. Only pure Fe, Co and Ni have spin, and no charge density wave is looked for, though a contact's free top layer can relax into one. The sheet can shift one thin slab's work function by up to about 0.3 eV.", "definitions": "The electron barrier is the sheet's conduction edge less the Fermi level, and the hole barrier the Fermi level less its valence edge. The spacing is between the two facing planes of atoms. The work of separation parts the two without letting either relax.", "free_sheet": {"structure": "2H", "lattice_A": [3.304, 3.304], "ionisation_energy_eV": 5.622, "electron_affinity_eV": 3.817}, "values": {"electron_barrier_eV": 1.754, "hole_barrier_eV": 0.051, "work_function_of_slab_underside_eV": 6.294, "vacuum_level_change_on_adding_sheet_eV": -0.714, "rigid_work_of_separation_J_per_m2": 0.372, "spacing_between_outer_planes_A": 3.156}, "cells": [{"contact_thickness": "2 layers", "contact_strains": [-0.0106, -0.0106], "area_A2": 9.45, "weight": 0.738, "values": {"electron_barrier_eV": 1.757, "hole_barrier_eV": 0.048, "work_function_of_slab_underside_eV": 6.276, "vacuum_level_change_on_adding_sheet_eV": -0.691, "rigid_work_of_separation_J_per_m2": 0.393, "spacing_between_outer_planes_A": 3.098}, "largest_force_eV_per_A": 0.012, "structure_from_learned_potential": {"cell_A": [[3.304, 0.0, 0.0], [-1.652, 2.861, 0.0], [0.0, 0.0, 29.747]], "symbols": ["Mo", "Se", "Se", "S", "Nb", "S", "S", "Nb", "S"], "positions_A": [[0.036, 1.929, 21.09], [0.036, 3.836, 22.747], [0.036, 3.837, 19.436], [0.011, 0.072, 16.31], [1.662, 1.022, 14.738], [0.006, 0.067, 13.175], [0.0, 1.907, 10.135], [1.652, 0.954, 8.572], [0.0, 1.907, 7.0]]}, "structure_after_dft": {"cell_A": [[3.304, 0.0, 0.0], [-1.652, 2.861, 0.0], [0.0, 0.0, 29.747]], "symbols": ["Mo", "Se", "Se", "S", "Nb", "S", "S", "Nb", "S"], "positions_A": [[0.027, 1.942, 21.024], [0.027, 3.849, 22.683], [0.026, 3.849, 19.367], [0.012, 0.024, 16.269], [1.663, 0.978, 14.702], [0.011, 0.024, 13.142], [0.0, 1.907, 10.237], [1.652, 0.954, 8.679], [0.0, 1.907, 7.108]]}}, {"contact_thickness": "2 layers", "contact_strains": [0.0298, 0.0298], "area_A2": 122.88, "weight": 0.262, "values": {"electron_barrier_eV": 1.745, "hole_barrier_eV": 0.06, "work_function_of_slab_underside_eV": 6.346, "vacuum_level_change_on_adding_sheet_eV": -0.779, "rigid_work_of_separation_J_per_m2": 0.311, "spacing_between_outer_planes_A": 3.32}, "largest_force_eV_per_A": 0.029, "structure_from_learned_potential": {"cell_A": [[-3.304, 11.444, 0.0], [-8.259, -8.583, 0.0], [0.0, 0.0, 29.786]], "symbols": ["Mo", "Se", "Se", "Mo", "Se", "Se", "Mo", "Se", "Se", "Mo", "Se", "Se", "Mo", "Se", "Se", "Mo", "Se", "Se", "Mo", "Se", "Se", "Mo", "Se", "Se", "Mo", "Se", "Se", "Mo", "Se", "Se", "Mo", "Se", "Se", "Mo", "Se", "Se", "Mo", "Se", "Se", "S", "S", "S", "S", "S", "S", "S", "S", "S", "S", "S", "S", "Nb", "Nb", "Nb", "Nb", "Nb", "Nb", "Nb", "Nb", "Nb", "Nb", "Nb", "Nb", "S", "S", "S", "S", "S", "S", "S", "S", "S", "S", "S", "S", "S", "S", "S", "S", "S", "S", "S", "S", "S", "S", "S", "S", "Nb", "Nb", "Nb", "Nb", "Nb", "Nb", "Nb", "Nb", "Nb", "Nb", "Nb", "Nb", "S", "S", "S", "S", "S", "S", "S", "S", "S", "S", "S", "S"], "positions_A": [[-13.934, -0.49, 21.13], [-13.935, 1.422, 22.779], [-13.931, 1.412, 19.467], [-15.585, 2.377, 21.121], [-15.594, 4.283, 22.775], [-15.592, 4.28, 19.457], [-17.25, 5.23, 21.118], [-17.249, 7.134, 22.781], [-17.259, 7.138, 19.47], [-12.287, 2.376, 21.117], [-12.294, 4.282, 22.776], [-12.291, 4.288, 19.459], [-13.944, 5.235, 21.118], [-13.94, 7.14, 22.775], [-13.945, 7.14, 19.458], [-15.597, 8.086, 21.123], [-15.585, 9.997, 22.777], [-15.596, 9.987, 19.466], [-10.646, 5.243, 21.124], [-10.644, 7.15, 22.78], [-10.632, 7.156, 19.468], [-12.293, 8.1, 21.116], [-12.288, 10.007, 22.767], [-12.286, 10.004, 19.451], [-13.94, 10.953, 21.111], [-13.942, 12.86, 22.769], [-13.945, 12.862, 19.453], [-7.341, 5.232, 21.132], [-7.334, 7.143, 22.786], [-7.332, 7.143, 19.487], [-8.986, 8.105, 21.13], [-8.986, 10.015, 22.776], [-8.97, 10.009, 19.465], [-10.638, 10.961, 21.11], [-10.645, 12.863, 22.769], [-10.643, 12.87, 19.454], [-12.297, 13.818, 21.113], [-12.301, 15.722, 22.779], [-12.302, 15.739, 19.47], [-0.001, 0.01, 16.105], [-1.662, 5.738, 16.103], [-2.483, 2.396, 16.111], [-3.327, -0.942, 16.096], [-4.14, -4.282, 16.069], [-4.141, 8.137, 16.092], [-4.951, 4.794, 16.09], [-5.785, 1.438, 16.104], [-6.63, -1.912, 16.092], [-7.435, -5.252, 16.092], [-8.244, 3.819, 16.088], [-9.089, 0.487, 16.103], [-1.932, 0.486, 14.578], [-3.58, 6.216, 14.567], [-4.404, 2.869, 14.576], [-5.242, -0.47, 14.57], [-6.07, -3.813, 14.557], [-2.759, -2.844, 14.559], [-6.878, 5.251, 14.556], [-7.705, 1.91, 14.567], [-8.544, -1.424, 14.566], [-1.107, 3.82, 14.576], [-6.882, -7.153, 14.568], [-2.755, 9.551, 14.568], [-0.011, 0.007, 13.05], [-1.66, 5.722, 13.048], [-2.484, 2.387, 13.054], [-3.314, -0.941, 13.047], [-4.137, -4.287, 13.036], [-4.135, 8.117, 13.044], [-4.953, 4.772, 13.044], [-5.782, 1.435, 13.049], [-6.619, -1.904, 13.044], [-7.446, -5.249, 13.045], [-8.262, 3.814, 13.042], [-9.092, 0.482, 13.047], [-1.376, -1.43, 10.049], [-3.028, 4.292, 10.049], [-3.854, 0.954, 10.049], [-4.68, -2.384, 10.049], [-5.506, -5.722, 10.049], [-5.506, 6.676, 10.049], [-6.332, 3.338, 10.049], [-7.158, 0.0, 10.049], [-7.984, -3.338, 10.049], [-0.551, 1.907, 10.049], [-9.636, 2.384, 10.049], [-2.202, 7.63, 10.049], [-1.927, 0.477, 8.53], [-3.579, 6.199, 8.53], [-4.405, 2.861, 8.53], [-5.231, -0.477, 8.53], [-6.057, -3.815, 8.53], [-2.753, -2.861, 8.53], [-6.883, 5.245, 8.53], [-7.708, 1.907, 8.53], [-8.534, -1.43, 8.53], [-1.101, 3.815, 8.53], [-6.883, -7.153, 8.53], [-2.753, 9.537, 8.53], [-1.376, -1.43, 7.0], [-3.028, 4.292, 7.0], [-3.854, 0.954, 7.0], [-4.68, -2.384, 7.0], [-5.506, -5.722, 7.0], [-5.506, 6.676, 7.0], [-6.332, 3.338, 7.0], [-7.158, 0.0, 7.0], [-7.984, -3.338, 7.0], [-0.551, 1.907, 7.0], [-9.636, 2.384, 7.0], [-2.202, 7.63, 7.0]]}, "structure_after_dft": {"cell_A": [[-3.304, 11.444, 0.0], [-8.259, -8.583, 0.0], [0.0, 0.0, 29.786]], "symbols": ["Mo", "Se", "Se", "Mo", "Se", "Se", "Mo", "Se", "Se", "Mo", "Se", "Se", "Mo", "Se", "Se", "Mo", "Se", "Se", "Mo", "Se", "Se", "Mo", "Se", "Se", "Mo", "Se", "Se", "Mo", "Se", "Se", "Mo", "Se", "Se", "Mo", "Se", "Se", "Mo", "Se", "Se", "S", "S", "S", "S", "S", "S", "S", "S", "S", "S", "S", "S", "Nb", "Nb", "Nb", "Nb", "Nb", "Nb", "Nb", "Nb", "Nb", "Nb", "Nb", "Nb", "S", "S", "S", "S", "S", "S", "S", "S", "S", "S", "S", "S", "S", "S", "S", "S", "S", "S", "S", "S", "S", "S", "S", "S", "Nb", "Nb", "Nb", "Nb", "Nb", "Nb", "Nb", "Nb", "Nb", "Nb", "Nb", "Nb", "S", "S", "S", "S", "S", "S", "S", "S", "S", "S", "S", "S"], "positions_A": [[-13.933, -0.489, 21.07], [-13.93, 1.424, 22.719], [-13.928, 1.413, 19.405], [-15.582, 2.376, 21.059], [-15.59, 4.282, 22.714], [-15.589, 4.279, 19.394], [-17.247, 5.229, 21.056], [-17.247, 7.133, 22.721], [-17.258, 7.136, 19.41], [-12.282, 2.378, 21.054], [-12.291, 4.284, 22.714], [-12.288, 4.29, 19.394], [-13.941, 5.236, 21.054], [-13.94, 7.141, 22.714], [-13.946, 7.14, 19.394], [-15.596, 8.086, 21.062], [-15.583, 9.998, 22.718], [-15.594, 9.989, 19.409], [-10.643, 5.245, 21.062], [-10.642, 7.153, 22.72], [-10.633, 7.16, 19.411], [-12.294, 8.103, 21.055], [-12.287, 10.009, 22.709], [-12.286, 10.005, 19.388], [-13.937, 10.956, 21.051], [-13.939, 12.863, 22.71], [-13.942, 12.865, 19.389], [-7.339, 5.234, 21.072], [-7.331, 7.145, 22.729], [-7.33, 7.143, 19.427], [-8.981, 8.105, 21.07], [-8.981, 10.015, 22.717], [-8.969, 10.008, 19.403], [-10.635, 10.96, 21.05], [-10.642, 12.864, 22.71], [-10.642, 12.868, 19.392], [-12.293, 13.82, 21.052], [-12.299, 15.724, 22.72], [-12.299, 15.739, 19.409], [0.017, -0.004, 16.076], [-1.66, 5.719, 16.074], [-2.479, 2.394, 16.084], [-3.334, -0.959, 16.068], [-4.136, -4.281, 16.037], [-4.135, 8.123, 16.126], [-4.928, 4.783, 16.064], [-5.781, 1.431, 16.14], [-6.612, -1.921, 16.06], [-7.428, -5.26, 16.131], [-8.25, 3.799, 16.058], [-9.086, 0.489, 16.066], [-1.925, 0.469, 14.563], [-3.595, 6.275, 14.553], [-4.456, 2.814, 14.568], [-5.259, -0.41, 14.555], [-6.114, -3.871, 14.544], [-2.682, -2.867, 14.546], [-6.877, 5.238, 14.541], [-7.632, 1.89, 14.55], [-8.538, -1.433, 14.541], [-1.03, 3.798, 14.568], [-6.897, -7.091, 14.554], [-2.808, 9.49, 14.552], [0.012, 0.001, 13.053], [-1.664, 5.706, 13.053], [-2.481, 2.396, 13.069], [-3.32, -0.954, 13.051], [-4.133, -4.277, 13.038], [-4.13, 8.113, 12.98], [-4.93, 4.767, 13.049], [-5.772, 1.435, 12.99], [-6.595, -1.911, 13.044], [-7.441, -5.253, 12.986], [-8.269, 3.802, 13.042], [-9.09, 0.494, 13.05], [-1.376, -1.43, 10.116], [-3.028, 4.292, 10.116], [-3.854, 0.954, 10.116], [-4.68, -2.384, 10.116], [-5.506, -5.722, 10.116], [-5.506, 6.676, 10.116], [-6.332, 3.338, 10.116], [-7.158, 0.0, 10.116], [-7.984, -3.338, 10.116], [-0.551, 1.907, 10.116], [-9.636, 2.384, 10.116], [-2.202, 7.63, 10.116], [-1.927, 0.477, 8.6], [-3.579, 6.199, 8.6], [-4.405, 2.861, 8.6], [-5.231, -0.477, 8.6], [-6.057, -3.815, 8.6], [-2.753, -2.861, 8.6], [-6.883, 5.245, 8.6], [-7.708, 1.907, 8.6], [-8.534, -1.43, 8.6], [-1.101, 3.815, 8.6], [-6.883, -7.153, 8.6], [-2.753, 9.537, 8.6], [-1.376, -1.43, 7.07], [-3.028, 4.292, 7.07], [-3.854, 0.954, 7.07], [-4.68, -2.384, 7.07], [-5.506, -5.722, 7.07], [-5.506, 6.676, 7.07], [-6.332, 3.338, 7.07], [-7.158, 0.0, 7.07], [-7.984, -3.338, 7.07], [-0.551, 1.907, 7.07], [-9.636, 2.384, 7.07], [-2.202, 7.63, 7.07]]}}], "notes_on_the_results": {"notes": ["in the second cell, the contact's top layer has distorted, by up to 0.08 Å, as in a charge density wave that fits this cell or by the sheet's pull, while the slab's bottom was held flat, so the barriers and the step in the vacuum level include any change that this makes in the contact", "in the slab's own method the sheet's valence edge lies at −0.01 eV from the Fermi level, so with 0.1 eV of smearing holes enter that band and hold the Fermi level there; the hole barrier uses HSE06's edge with its spin–orbit shift, which lies at −0.04 eV from that one"]}, "run_times": ["starting structure from the learned potential PET-MAD, 2 runs (9 to 111 atoms): 20 to 30 s each on 16 vCPUs (AMD EPYC).", "r²SCAN+rVV10 relaxation in our DFT code (9 atoms): 48 s on 16 vCPUs (Intel Xeon).", "r²SCAN+rVV10 single point in our DFT code (9 atoms): 26 s on 16 vCPUs (Intel Xeon).", "r²SCAN+rVV10 single points on the whole and its two parts in our DFT code (9 atoms): 23 s on 16 vCPUs (Intel Xeon).", "r²SCAN+rVV10 relaxation in our DFT code (111 atoms): 1,486 s on 60 vCPUs (AMD EPYC).", "r²SCAN+rVV10 single point in our DFT code (111 atoms): 127 s on 60 vCPUs (AMD EPYC).", "r²SCAN+rVV10 single points on the whole and its two parts in our DFT code (111 atoms): 100 s on 60 vCPUs (AMD EPYC)."]}